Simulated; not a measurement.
{"material": "VPt₃ on 4H-SiC(000-1)", "family": "contacts to silicon carbide", "design": {"semiconductor": "4H-SiC", "face": "(000-1)", "contact": "VPt3"}, "name": "VPt₃ on 4H-SiC(000-1)", "semiconductor": "4H-SiC", "semiconductor_face": "(000-1)", "contact": "VPt3", "contact_structure": "relaxed from COD 2311011", "contact_space_group": "I4/mmm", "spin": "none, so any magnetic order is left out", "terminating_element": null, "segregated_element": null, "method": "Periodic cells of alternating semiconductor and contact, each with two interfaces and its own orientation of the contact, which takes the strain. The learned potential PET-MAD chose each cell's endings and arrangement. Our DFT code then relaxed all but the semiconductor's middle in r²SCAN (PAW, 480 eV). A barrier joins r²SCAN's Fermi level to the bulk's HSE06 band edges through the electrostatic potential in that middle, with spin–orbit coupling in the valence edge. It is the named face's, and the interface energy is the mean of that face's and the opposite one's. The interface energy is against the bulk semiconductor and the strained contact, whose strain energy is the learned potential's, at the chemical potentials given, which are in the middle of any range that is left free, and against the pure element for any added atoms. That with no reservoir has each cell at the potentials that favour it least, of those that the two crystals allow. A relaxation has settled once its forces are under 0.12 eV/Å and the next step promises under 0.03 eV, or once they are under 0.35 eV/Å and two steps have gained under 0.03 eV.", "check_against_measurements": {"summary": "This method failed its comparison with measurements on such contacts. Against 8 published barriers of cleanly laid or reacted contacts on bare 6H-SiC, it was 0.39 eV off (root mean square), and 0.18 eV too high on average. Seven more, on oxygen-covered 3C-SiC, were 0.71 eV too low. Over all 15, the difference between two contacts was 0.51 eV off, which is worse than the 0.41 eV of predicting none, and had the right sign in only 12 of 23 pairs that differ by 0.2 eV or more. Most compounds, and interface energies, are unchecked. The calculated gaps are 0.11 to 0.14 eV under the measured ones in Hara's thesis (Kyoto University). So these values are this method's, and aren't known to be a real contact's.", "properties": {}}, "notes": ["on this polar face the barrier is rough, as the potential's slope in the semiconductor's middle is followed in a straight line to the face", "every interface is clean and at 0 K; the search lets the outer 3 to 4 Å of each crystal mix, which for a reactive metal can take up most or all of the contact, as that may be only 11 Å thick", "the search is short and can miss the lowest arrangement, and the barriers have no image lowering or band bending", "the k-mesh is shifted to leave out the zone's centre, so states at a band's very edge aren't sampled; a negative barrier means that the Fermi level lies in the band, and its size is rough", "VASP supplied the band edges' small steps from the k-mesh to the true extrema, and the spin–orbit shift", "the search could add or remove outer atoms, so the element that meets the contact needn't be the one that usually ends this face"], "caution": "Some of these results are doubtful; see the notes after them.", "electron_barrier_eV": 1.1, "hole_barrier_eV": 2.03, "hse06_band_gap_eV": 3.14, "interface_energy_J_per_m2": 0.62, "interface_energy_with_no_reservoir_J_per_m2": 1.26, "values_are": "means over the cells", "cells_without_a_result": 0, "barrier_standard_error_eV": 0.19, "barrier_standard_error_is": "from the 0.27 eV by which such a contact's cells usually scatter", "chemical_potentials_against_the_elements_eV": {"Si": -0.36, "C": -0.36, "V": -0.98, "Pt": -0.33}, "cells": [{"contact_face": "(001)", "contact_strains_percent": [1.3, -2.5], "area_angstrom2": 73.7, "formula": "C81Pt54Si90V15", "electron_barrier_eV": 1.19, "hole_barrier_eV": 1.95, "interface_energy_J_per_m2": 0.78, "rough_electron_barrier_at_the_opposite_face_eV": 2.09, "k_mesh": [6, 2, 1], "largest_force_eV_per_angstrom": 0.064, "relaxation_settled": true, "thickest_mixed_layer_angstrom": 0.0, "contact_atoms": 69, "contact_atoms_over_3.6_angstrom_from_the_semiconductors": 48, "structure_from_the_learned_potential": {"lattice_angstrom": [[4.614, 2.664, 0.0], [-9.227, 10.655, 0.0], [-4.48, 2.355, 38.529]], "species": ["Pt", "Pt", "Pt", "Pt", "Pt", "V", "V", "V", "V", "V", "Pt", "Pt", "Pt", "Pt", "Pt", "Pt", "Pt", "Pt", "Pt", "Pt", "Si", "Si", "Si", "Si", "Si", "Si", "Si", "Si", "Si", "C", "C", "C", "C", "C", "C", "C", "C", "C", "Si", "Si", "Si", "Si", "Si", "Si", "Si", "Si", "Si", "C", "C", "C", "C", "C", "C", "C", "C", "C", "Si", "Si", "Si", "Si", "Si", "Si", "Si", "Si", "Si", "C", "C", "C", "C", "C", "C", "C", "C", "C", "Si", "Si", "Si", "Si", "Si", "Si", "Si", "Si", "Si", "C", "C", "C", "C", "C", "C", "C", "C", "C", "Si", "Si", "Si", "Si", "Si", "Si", "Si", "Si", "Si", "C", "C", "C", "C", "C", "C", "C", "C", "C", "Si", "Si", "Si", "Si", "Si", "Si", "Si", "Si", "Si", "C", "C", "C", "C", "C", "C", "C", "C", "C", "Si", "Si", "Si", "Si", "Si", "Si", "Si", "Si", "Si", "C", "C", "C", "C", "C", "C", "C", "C", "C", "Si", "Si", "Si", "Si", "Si", "Si", "Si", "Si", "Si", "C", "C", "C", "C", "C", "C", "C", "C", "C", "Si", "Si", "Si", "Si", "Si", "Si", "Si", "Si", "Si", "C", "C", "C", "C", "C", "C", "C", "C", "C", "Si", "Si", "Si", "Si", "Si", "Si", "Si", "Si", "Si", "Pt", "Pt", "Pt", "Pt", "Pt", "Pt", "Pt", "Pt", "Pt", "Pt", "Pt", "Pt", "Pt", "Pt", "V", "V", "V", "V", "V", "Pt", "Pt", "Pt", "Pt", "Pt", "Pt", "Pt", "Pt", "Pt", "Pt", "Pt", "Pt", "Pt", "Pt", "Pt", "V", "V", "V", "V", "V", "Pt", "Pt", "Pt", "Pt", "Pt", "Pt", "Pt", "Pt", "Pt", "Pt"], "cartesian_positions_angstrom": [[-1.109, 4.706, -14.645], [-4.796, 5.766, -14.642], [2.586, 3.643, -14.645], [-3.886, 9.502, -14.634], [-7.573, 10.56, -14.639], [0.295, 2.311, -14.663], [-5.268, 11.891, -14.664], [-6.198, 8.163, -14.656], [-2.478, 7.112, -14.656], [1.17, 6.018, -14.631], [-2.939, 5.256, -12.746], [-1.539, 2.841, -12.746], [-4.424, 7.638, -12.727], [-0.225, 0.362, -12.725], [-5.696, 10.131, -12.698], [-3.317, 11.339, -12.696], [2.017, 1.798, -12.691], [-2.061, 8.867, -12.684], [0.75, 4.222, -12.65], [-0.602, 6.554, -12.647], [0.015, 5.339, -10.47], [-1.525, 8.022, -10.452], [1.568, 2.664, -10.452], [-3.08, 10.681, -10.416], [-6.135, 10.642, -10.414], [-0.004, 0.021, -10.401], [-3.08, 5.329, -10.402], [-1.543, 2.666, -10.403], [-4.601, 7.982, -10.399], [-1.537, 6.228, -9.788], [0.008, 3.55, -9.788], [-3.08, 8.899, -9.767], [-7.677, 11.534, -9.767], [1.533, 6.217, -9.764], [-4.622, 11.56, -9.756], [-6.143, 8.868, -9.755], [-4.612, 6.209, -9.751], [3.069, 3.562, -9.752], [-1.536, 6.223, -7.886], [0.004, 3.555, -7.886], [-3.076, 8.886, -7.874], [1.533, 6.216, -7.877], [-7.687, 11.545, -7.874], [-4.616, 6.216, -7.869], [3.071, 3.555, -7.869], [-6.152, 8.879, -7.866], [-4.617, 11.549, -7.867], [-1.538, 4.444, -7.264], [-3.076, 7.108, -7.255], [-0.0, 1.78, -7.256], [-4.616, 9.772, -7.248], [-7.69, 9.769, -7.247], [-0.002, 7.105, -7.248], [1.534, 4.443, -7.248], [-1.539, 9.768, -7.244], [-6.155, 12.435, -7.244], [0.0, 1.779, -5.358], [-7.689, 9.77, -5.353], [-6.153, 12.434, -5.353], [-6.151, 7.104, -5.352], [-4.613, 9.77, -5.354], [0.0, 7.104, -5.355], [-3.074, 7.105, -5.358], [1.537, 4.442, -5.356], [-1.537, 4.442, -5.362], [1.536, 0.89, -4.719], [-6.151, 8.88, -4.719], [-4.614, 11.545, -4.719], [-4.612, 6.217, -4.72], [-3.076, 8.88, -4.719], [-3.075, 3.554, -4.722], [-1.538, 6.216, -4.721], [3.076, 3.555, -4.72], [-0.001, 3.554, -4.721], [1.538, 0.888, -2.832], [-6.152, 8.879, -2.832], [-4.614, 11.543, -2.832], [-4.614, 6.215, -2.832], [-3.076, 8.879, -2.832], [-3.076, 3.552, -2.832], [-1.538, 6.215, -2.832], [3.076, 3.552, -2.832], [0.0, 3.552, -2.832], [-6.152, 10.655, -2.209], [-4.614, 7.991, -2.209], [-3.076, 10.655, -2.209], [-3.076, 5.327, -2.209], [-1.538, 7.991, -2.209], [-1.538, 2.664, -2.209], [0.0, 5.327, -2.209], [0.0, 0.0, -2.209], [1.538, 2.664, -2.209], [-6.152, 10.655, -0.315], [-4.614, 7.991, -0.315], [-3.076, 10.655, -0.315], [-3.076, 5.327, -0.315], [-1.538, 7.991, -0.315], [-1.538, 2.664, -0.315], [0.0, 5.327, -0.315], [0.0, 0.0, -0.315], [1.538, 2.664, -0.315], [1.538, 0.888, 0.315], [-6.152, 8.879, 0.315], [-4.614, 11.543, 0.315], [-4.614, 6.215, 0.315], [-3.076, 8.879, 0.315], [-3.076, 3.552, 0.315], [-1.538, 6.215, 0.315], [3.076, 3.552, 0.315], [0.0, 3.552, 0.315], [1.538, 0.888, 2.203], [-6.152, 8.879, 2.203], [-4.614, 11.543, 2.203], [-4.614, 6.215, 2.203], [-3.076, 8.879, 2.203], [-3.076, 3.552, 2.203], [-1.538, 6.215, 2.203], [3.076, 3.552, 2.203], [0.0, 3.552, 2.203], [0.0, 1.776, 2.826], [-7.69, 9.767, 2.826], [-6.152, 12.431, 2.826], [-6.152, 7.103, 2.826], [-4.614, 9.767, 2.826], [0.0, 7.103, 2.826], [-3.076, 7.103, 2.826], [1.538, 4.44, 2.826], [-1.538, 4.44, 2.826], [0.0, 1.773, 4.72], [-7.69, 9.767, 4.722], [-6.152, 12.429, 4.722], [-6.153, 7.104, 4.719], [-4.616, 9.768, 4.72], [0.0, 7.103, 4.716], [-3.076, 7.104, 4.717], [1.539, 4.436, 4.719], [-1.537, 4.437, 4.717], [1.538, 0.887, 5.36], [-6.153, 8.88, 5.359], [-4.614, 11.542, 5.36], [-4.615, 6.216, 5.352], [-3.079, 8.88, 5.354], [-3.075, 3.549, 5.351], [-1.538, 6.214, 5.347], [3.077, 3.549, 5.359], [0.001, 3.547, 5.354], [-1.54, 6.212, 7.225], [1.537, 6.21, 7.232], [-4.618, 6.214, 7.232], [0.001, 3.544, 7.236], [-3.08, 8.881, 7.236], [3.08, 3.547, 7.244], [-6.151, 8.881, 7.243], [-4.612, 11.541, 7.245], [1.539, 0.887, 7.246], [-3.077, 5.325, 7.853], [-1.546, 7.988, 7.856], [-0.004, 5.318, 7.856], [-1.539, 2.659, 7.874], [-4.615, 7.989, 7.874], [1.542, 2.664, 7.879], [-9.223, 10.649, 7.883], [-3.072, 10.655, 7.879], [-6.152, 10.657, 7.883], [-3.077, 5.323, 9.735], [-1.549, 7.985, 9.738], [-0.008, 5.315, 9.737], [-1.539, 2.658, 9.764], [-4.616, 7.988, 9.763], [1.547, 2.665, 9.77], [-3.067, 10.657, 9.769], [-9.217, 10.645, 9.775], [-6.151, 10.664, 9.776], [1.525, 6.209, 10.36], [-4.623, 6.202, 10.361], [-1.544, 6.208, 10.365], [0.001, 3.548, 10.4], [-3.075, 8.876, 10.4], [3.089, 3.544, 10.412], [-6.148, 8.889, 10.41], [1.539, 0.895, 10.417], [-4.604, 11.535, 10.416], [1.201, 6.351, 12.202], [-4.663, 5.854, 12.205], [-1.242, 6.38, 12.222], [0.017, 3.25, 12.263], [-3.323, 9.044, 12.26], [3.398, 3.689, 12.272], [-5.87, 9.087, 12.269], [1.221, 1.092, 12.281], [-4.592, 11.163, 12.281], [-2.863, 5.45, 13.65], [-4.598, 7.66, 13.648], [-1.822, 2.842, 13.649], [1.846, 2.887, 13.814], [-6.514, 10.855, 13.816], [-2.724, 10.806, 13.812], [-4.618, 12.9, 13.816], [-0.051, 5.014, 13.821], [-1.832, 8.097, 13.816], [-4.647, 10.738, 15.822], [0.838, 1.246, 15.826], [-1.68, 6.125, 15.895], [-5.692, 7.059, 15.963], [1.739, 4.84, 15.964], [0.487, 7.366, 16.027], [-3.294, 8.388, 16.097], [-0.523, 3.586, 16.094], [3.178, 2.512, 16.124], [-6.99, 9.468, 16.126], [-0.034, 5.465, 17.99], [-0.984, 1.708, 17.937], [-2.859, 10.259, 17.977], [-3.721, 6.527, 17.872], [-6.492, 11.332, 17.932], [-2.347, 4.148, 17.873], [1.315, 3.029, 17.979], [-5.153, 8.928, 17.937], [-1.426, 7.874, 17.992], [-4.185, 12.663, 17.932], [0.441, 7.349, 19.928], [-0.542, 3.594, 19.93], [-6.976, 9.472, 19.944], [-3.304, 8.372, 19.931], [3.183, 2.523, 19.942], [-5.596, 7.059, 19.95], [-1.887, 6.002, 19.94], [0.867, 1.189, 19.952], [-4.67, 10.794, 19.953], [1.793, 4.924, 19.945], [-1.437, 7.859, 21.902], [-2.355, 4.13, 21.91], [-4.203, 12.652, 21.916], [-5.13, 8.925, 21.908], [1.322, 3.065, 21.902], [-3.744, 6.526, 21.91], [-0.05, 5.467, 21.899], [-6.514, 11.326, 21.917], [-2.822, 10.25, 21.903], [-0.98, 1.727, 21.906]]}, "structure_relaxed_in_r2scan": {"lattice_angstrom": [[4.614, 2.664, 0.0], [-9.227, 10.655, 0.0], [-4.478, 2.36, 38.53]], "species": ["Pt", "Pt", "Pt", "Pt", "Pt", "V", "V", "V", "V", "V", "Pt", "Pt", "Pt", "Pt", "Pt", "Pt", "Pt", "Pt", "Pt", "Pt", "Si", "Si", "Si", "Si", "Si", "Si", "Si", "Si", "Si", "C", "C", "C", "C", "C", "C", "C", "C", "C", "Si", "Si", "Si", "Si", "Si", "Si", "Si", "Si", "Si", "C", "C", "C", "C", "C", "C", "C", "C", "C", "Si", "Si", "Si", "Si", "Si", "Si", "Si", "Si", "Si", "C", "C", "C", "C", "C", "C", "C", "C", "C", "Si", "Si", "Si", "Si", "Si", "Si", "Si", "Si", "Si", "C", "C", "C", "C", "C", "C", "C", "C", "C", "Si", "Si", "Si", "Si", "Si", "Si", "Si", "Si", "Si", "C", "C", "C", "C", "C", "C", "C", "C", "C", "Si", "Si", "Si", "Si", "Si", "Si", "Si", "Si", "Si", "C", "C", "C", "C", "C", "C", "C", "C", "C", "Si", "Si", "Si", "Si", "Si", "Si", "Si", "Si", "Si", "C", "C", "C", "C", "C", "C", "C", "C", "C", "Si", "Si", "Si", "Si", "Si", "Si", "Si", "Si", "Si", "C", "C", "C", "C", "C", "C", "C", "C", "C", "Si", "Si", "Si", "Si", "Si", "Si", "Si", "Si", "Si", "C", "C", "C", "C", "C", "C", "C", "C", "C", "Si", "Si", "Si", "Si", "Si", "Si", "Si", "Si", "Si", "Pt", "Pt", "Pt", "Pt", "Pt", "Pt", "Pt", "Pt", "Pt", "Pt", "Pt", "Pt", "Pt", "Pt", "V", "V", "V", "V", "V", "Pt", "Pt", "Pt", "Pt", "Pt", "Pt", "Pt", "Pt", "Pt", "Pt", "Pt", "Pt", "Pt", "Pt", "Pt", "V", "V", "V", "V", "V", "Pt", "Pt", "Pt", "Pt", "Pt", "Pt", "Pt", "Pt", "Pt", "Pt"], "cartesian_positions_angstrom": [[-1.105, 4.706, -14.669], [-4.785, 5.762, -14.652], [2.586, 3.647, -14.66], [-3.876, 9.518, -14.64], [-7.557, 10.556, -14.646], [0.293, 2.312, -14.658], [-5.255, 11.898, -14.65], [-6.183, 8.174, -14.644], [-2.477, 7.106, -14.651], [1.185, 6.025, -14.61], [-2.92, 5.263, -12.748], [-1.524, 2.849, -12.75], [-4.419, 7.654, -12.74], [-0.21, 0.36, -12.741], [-5.69, 10.151, -12.702], [-3.296, 11.334, -12.697], [2.02, 1.816, -12.704], [-2.044, 8.856, -12.699], [0.76, 4.239, -12.662], [-0.579, 6.553, -12.656], [0.012, 5.337, -10.462], [-1.534, 8.018, -10.449], [1.56, 2.656, -10.448], [-3.087, 10.682, -10.408], [-6.138, 10.636, -10.408], [-0.01, 0.01, -10.406], [-3.087, 5.321, -10.399], [-1.552, 2.662, -10.401], [-4.612, 7.982, -10.403], [-1.545, 6.223, -9.784], [0.001, 3.545, -9.786], [-3.09, 8.898, -9.768], [-7.683, 11.525, -9.768], [1.53, 6.214, -9.748], [-4.628, 11.558, -9.742], [-6.148, 8.864, -9.742], [-4.617, 6.207, -9.753], [3.064, 3.558, -9.754], [-1.537, 6.22, -7.884], [0.003, 3.553, -7.885], [-3.079, 8.886, -7.876], [1.533, 6.214, -7.871], [-7.687, 11.54, -7.876], [-4.618, 6.212, -7.872], [3.069, 3.554, -7.873], [-6.151, 8.876, -7.862], [-4.619, 11.548, -7.863], [-1.537, 4.442, -7.254], [-3.077, 7.106, -7.251], [-0.0, 1.777, -7.251], [-4.616, 9.77, -7.238], [-7.69, 9.767, -7.237], [-0.002, 7.103, -7.24], [1.534, 4.441, -7.24], [-1.539, 9.764, -7.238], [-6.156, 12.434, -7.238], [-0.001, 1.777, -5.357], [-7.691, 9.768, -5.35], [-6.154, 12.432, -5.351], [-6.153, 7.103, -5.351], [-4.614, 9.768, -5.35], [-0.002, 7.103, -5.353], [-3.076, 7.104, -5.356], [1.535, 4.44, -5.353], [-1.538, 4.441, -5.358], [1.536, 0.889, -4.716], [-6.153, 8.879, -4.715], [-4.615, 11.544, -4.715], [-4.614, 6.216, -4.717], [-3.077, 8.879, -4.715], [-3.076, 3.553, -4.718], [-1.539, 6.216, -4.718], [3.075, 3.553, -4.717], [-0.002, 3.552, -4.718], [1.538, 0.888, -2.832], [-6.152, 8.879, -2.832], [-4.614, 11.543, -2.832], [-4.614, 6.215, -2.832], [-3.076, 8.879, -2.832], [-3.076, 3.552, -2.832], [-1.538, 6.215, -2.832], [3.076, 3.552, -2.832], [0.0, 3.552, -2.832], [-6.152, 10.655, -2.209], [-4.614, 7.991, -2.209], [-3.076, 10.655, -2.209], [-3.076, 5.327, -2.209], [-1.538, 7.991, -2.209], [-1.538, 2.664, -2.209], [0.0, 5.327, -2.209], [0.0, 0.0, -2.209], [1.538, 2.664, -2.209], [-6.152, 10.655, -0.315], [-4.614, 7.991, -0.315], [-3.076, 10.655, -0.315], [-3.076, 5.327, -0.315], [-1.538, 7.991, -0.315], [-1.538, 2.664, -0.315], [0.0, 5.327, -0.315], [0.0, 0.0, -0.315], [1.538, 2.664, -0.315], [1.538, 0.888, 0.315], [-6.152, 8.879, 0.315], [-4.614, 11.543, 0.315], [-4.614, 6.215, 0.315], [-3.076, 8.879, 0.315], [-3.076, 3.552, 0.315], [-1.538, 6.215, 0.315], [3.076, 3.552, 0.315], [0.0, 3.552, 0.315], [1.538, 0.888, 2.203], [-6.152, 8.879, 2.203], [-4.614, 11.543, 2.203], [-4.614, 6.215, 2.203], [-3.076, 8.879, 2.203], [-3.076, 3.552, 2.203], [-1.538, 6.215, 2.203], [3.076, 3.552, 2.203], [0.0, 3.552, 2.203], [0.0, 1.776, 2.826], [-7.69, 9.767, 2.826], [-6.152, 12.431, 2.826], [-6.152, 7.103, 2.826], [-4.614, 9.767, 2.826], [0.0, 7.103, 2.826], [-3.076, 7.103, 2.826], [1.538, 4.44, 2.826], [-1.538, 4.44, 2.826], [-0.0, 1.773, 4.719], [-7.69, 9.766, 4.721], [-6.152, 12.429, 4.721], [-6.153, 7.103, 4.719], [-4.615, 9.767, 4.719], [-0.0, 7.102, 4.717], [-3.077, 7.103, 4.717], [1.538, 4.437, 4.719], [-1.538, 4.437, 4.717], [1.537, 0.886, 5.359], [-6.152, 8.879, 5.358], [-4.614, 11.541, 5.359], [-4.616, 6.215, 5.352], [-3.079, 8.879, 5.354], [-3.076, 3.549, 5.352], [-1.539, 6.214, 5.348], [3.076, 3.55, 5.358], [-0.0, 3.547, 5.354], [-1.543, 6.211, 7.229], [1.535, 6.209, 7.236], [-4.619, 6.214, 7.236], [-0.001, 3.544, 7.238], [-3.082, 8.88, 7.238], [3.078, 3.548, 7.245], [-6.153, 8.881, 7.245], [-4.614, 11.542, 7.246], [1.538, 0.887, 7.246], [-3.08, 5.324, 7.853], [-1.548, 7.988, 7.854], [-0.007, 5.317, 7.854], [-1.54, 2.658, 7.874], [-4.619, 7.99, 7.874], [1.541, 2.662, 7.876], [-9.225, 10.65, 7.879], [-3.074, 10.656, 7.875], [-6.154, 10.658, 7.878], [-3.083, 5.321, 9.741], [-1.55, 7.982, 9.74], [-0.012, 5.318, 9.74], [-1.543, 2.658, 9.77], [-4.619, 7.987, 9.769], [1.544, 2.663, 9.77], [-3.072, 10.657, 9.769], [-9.219, 10.647, 9.774], [-6.152, 10.664, 9.774], [1.518, 6.209, 10.363], [-4.628, 6.2, 10.364], [-1.549, 6.207, 10.368], [0.001, 3.548, 10.398], [-3.077, 8.878, 10.397], [3.088, 3.542, 10.412], [-6.152, 8.892, 10.411], [1.537, 0.894, 10.417], [-4.607, 11.536, 10.415], [1.191, 6.361, 12.208], [-4.66, 5.841, 12.21], [-1.234, 6.388, 12.224], [0.006, 3.25, 12.261], [-3.33, 9.03, 12.26], [3.399, 3.682, 12.274], [-5.875, 9.091, 12.271], [1.219, 1.094, 12.284], [-4.592, 11.159, 12.281], [-2.861, 5.45, 13.646], [-4.613, 7.652, 13.628], [-1.833, 2.832, 13.626], [1.838, 2.874, 13.804], [-6.509, 10.847, 13.847], [-2.74, 10.806, 13.8], [-4.624, 12.906, 13.844], [-0.061, 4.994, 13.836], [-1.855, 8.098, 13.836], [-4.633, 10.749, 15.836], [0.85, 1.25, 15.835], [-1.708, 6.107, 15.887], [-5.669, 7.082, 15.957], [1.777, 4.855, 15.959], [0.472, 7.358, 16.015], [-3.294, 8.411, 16.108], [-0.5, 3.582, 16.107], [3.19, 2.549, 16.124], [-6.956, 9.461, 16.124], [-0.025, 5.467, 17.96], [-0.98, 1.712, 17.934], [-2.856, 10.268, 17.957], [-3.716, 6.532, 17.867], [-6.482, 11.338, 17.904], [-2.338, 4.151, 17.872], [1.324, 3.03, 17.954], [-5.15, 8.932, 17.926], [-1.423, 7.882, 17.96], [-4.176, 12.672, 17.907], [0.446, 7.35, 19.913], [-0.528, 3.603, 19.924], [-6.971, 9.486, 19.937], [-3.298, 8.375, 19.921], [3.196, 2.518, 19.936], [-5.588, 7.058, 19.952], [-1.881, 6.004, 19.931], [0.879, 1.187, 19.952], [-4.667, 10.808, 19.95], [1.8, 4.937, 19.949], [-1.434, 7.865, 21.878], [-2.341, 4.13, 21.897], [-4.189, 12.656, 21.911], [-5.127, 8.935, 21.892], [1.328, 3.077, 21.882], [-3.739, 6.53, 21.897], [-0.041, 5.479, 21.888], [-6.505, 11.339, 21.913], [-2.814, 10.254, 21.879], [-0.967, 1.724, 21.892]]}}, {"contact_face": "(112)", "contact_strains_percent": [-2.5, -3.4], "area_angstrom2": 49.2, "formula": "C48Pt33Si56V10", "electron_barrier_eV": 1.02, "hole_barrier_eV": 2.12, "interface_energy_J_per_m2": 0.45, "rough_electron_barrier_at_the_opposite_face_eV": 1.95, "k_mesh": [6, 4, 1], "largest_force_eV_per_angstrom": 0.086, "relaxation_settled": true, "thickest_mixed_layer_angstrom": 2.7, "contact_atoms": 43, "contact_atoms_over_3.6_angstrom_from_the_semiconductors": 20, "structure_from_the_learned_potential": {"lattice_angstrom": [[4.614, 2.664, 0.0], [-4.614, 7.991, 0.0], [-0.18, -4.38, 35.657]], "species": ["V", "V", "Pt", "Pt", "Pt", "Pt", "Pt", "Pt", "Si", "V", "V", "Pt", "Pt", "Pt", "Pt", "Pt", "Si", "Si", "Si", "Si", "Si", "Si", "C", "C", "C", "C", "C", "C", "Si", "Si", "Si", "Si", "Si", "Si", "C", "C", "C", "C", "C", "C", "Si", "Si", "Si", "Si", "Si", "Si", "C", "C", "C", "C", "C", "C", "Si", "Si", "Si", "Si", "Si", "Si", "C", "C", "C", "C", "C", "C", "Si", "Si", "Si", "Si", "Si", "Si", "C", "C", "C", "C", "C", "C", "Si", "Si", "Si", "Si", "Si", "Si", "C", "C", "C", "C", "C", "C", "Si", "Si", "Si", "Si", "Si", "Si", "C", "C", "C", "C", "C", "C", "Si", "Si", "Si", "Si", "Si", "Si", "C", "C", "C", "C", "C", "C", "Si", "Si", "Si", "Si", "Si", "Si", "Pt", "Pt", "Pt", "Pt", "Pt", "Pt", "Pt", "Pt", "Pt", "Pt", "V", "V", "Si", "V", "V", "Pt", "Pt", "Pt", "Pt", "Pt", "Pt", "V", "V", "Pt", "Pt", "Pt", "Pt", "Pt", "Pt"], "cartesian_positions_angstrom": [[-0.879, 4.844, -15.308], [1.473, 0.826, -15.187], [1.446, 3.499, -15.197], [1.465, 6.172, -15.134], [-0.839, 7.461, -15.141], [3.724, 2.155, -15.118], [-3.142, 6.195, -15.136], [-0.822, 2.162, -15.134], [-0.078, 3.467, -13.085], [-0.072, 8.85, -13.029], [2.39, 4.936, -12.937], [-0.026, 5.824, -12.756], [-2.576, 4.884, -12.709], [-0.11, 0.686, -12.713], [-2.18, 7.608, -12.687], [2.0, 2.407, -12.663], [3.05, 5.309, -10.45], [-3.017, 5.286, -10.433], [-1.604, 7.968, -10.426], [0.004, 0.078, -10.428], [0.007, 5.37, -10.412], [1.587, 2.655, -10.374], [-0.001, 8.884, -9.921], [0.0, 3.556, -9.834], [-1.537, 6.215, -9.729], [1.541, 6.211, -9.717], [-3.076, 8.886, -9.707], [3.087, 3.561, -9.701], [-0.001, 8.881, -7.935], [-0.001, 3.555, -7.905], [-1.538, 6.215, -7.861], [1.542, 6.212, -7.855], [-3.078, 8.882, -7.848], [3.081, 3.561, -7.844], [-0.001, 7.117, -7.26], [-3.087, 7.097, -7.259], [-1.526, 9.762, -7.254], [-1.53, 4.438, -7.246], [1.53, 4.436, -7.24], [0.003, 1.791, -7.237], [-1.53, 9.764, -5.357], [0.0, 1.785, -5.349], [-0.0, 7.113, -5.36], [-3.083, 7.1, -5.359], [1.533, 4.44, -5.351], [-1.533, 4.44, -5.354], [0.001, 8.88, -4.714], [1.539, 0.888, -4.724], [1.537, 6.22, -4.722], [-1.539, 6.218, -4.725], [3.076, 3.551, -4.721], [-0.0, 3.554, -4.711], [0.0, 8.879, -2.832], [1.538, 0.888, -2.832], [1.538, 6.215, -2.832], [-1.538, 6.215, -2.832], [3.076, 3.552, -2.832], [0.0, 3.552, -2.832], [-3.076, 5.327, -2.209], [-1.538, 7.991, -2.209], [-1.538, 2.664, -2.209], [0.0, 5.327, -2.209], [0.0, 0.0, -2.209], [1.538, 2.664, -2.209], [-3.076, 5.327, -0.315], [-1.538, 7.991, -0.315], [-1.538, 2.664, -0.315], [0.0, 5.327, -0.315], [0.0, 0.0, -0.315], [1.538, 2.664, -0.315], [0.0, 8.879, 0.315], [1.538, 0.888, 0.315], [1.538, 6.215, 0.315], [-1.538, 6.215, 0.315], [3.076, 3.552, 0.315], [0.0, 3.552, 0.315], [0.0, 8.879, 2.203], [1.538, 0.888, 2.203], [1.538, 6.215, 2.203], [-1.538, 6.215, 2.203], [3.076, 3.552, 2.203], [0.0, 3.552, 2.203], [-1.538, 9.767, 2.826], [0.0, 1.776, 2.826], [0.0, 7.103, 2.826], [-3.076, 7.103, 2.826], [1.538, 4.44, 2.826], [-1.538, 4.44, 2.826], [-1.542, 9.768, 4.718], [-0.0, 1.774, 4.714], [-0.0, 7.1, 4.72], [-3.079, 7.101, 4.72], [1.546, 4.443, 4.715], [-1.54, 4.44, 4.715], [-0.009, 8.874, 5.352], [1.533, 0.888, 5.358], [1.539, 6.216, 5.368], [-1.538, 6.211, 5.36], [3.079, 3.55, 5.367], [0.007, 3.555, 5.33], [0.016, 3.558, 7.197], [-0.018, 8.868, 7.234], [1.526, 0.885, 7.242], [-1.545, 6.206, 7.247], [3.085, 3.551, 7.261], [1.545, 6.218, 7.262], [-1.506, 2.677, 7.846], [1.537, 2.668, 7.872], [1.524, 7.992, 7.877], [-1.562, 7.98, 7.873], [0.006, 5.318, 7.871], [-0.003, 10.639, 7.877], [-1.199, 2.843, 9.686], [1.361, 8.262, 9.741], [1.391, 2.776, 9.749], [-1.805, 7.865, 9.74], [-4.443, 7.706, 9.744], [0.024, 5.141, 9.748], [1.852, 4.616, 11.088], [-0.16, 7.019, 11.098], [2.939, 1.718, 11.126], [-1.77, 4.613, 11.211], [0.06, 1.483, 11.236], [-0.918, 3.051, 13.416], [-1.283, 8.163, 13.424], [1.331, 7.241, 13.452], [3.92, 2.853, 13.553], [1.372, 4.412, 13.684], [-0.855, 5.641, 13.644], [1.373, 1.833, 13.648], [-3.299, 6.949, 13.744], [-0.307, 9.701, 15.978], [2.065, 5.76, 15.819], [-0.266, 4.381, 15.881], [-2.59, 8.388, 15.807], [-0.273, 1.733, 15.847], [-2.574, 5.735, 15.848], [2.076, 3.061, 15.912], [-0.239, 7.069, 15.838], [-1.787, 7.072, 18.111], [0.515, 3.089, 18.185], [2.824, 4.431, 18.178], [0.505, 8.404, 18.185], [2.804, 1.744, 18.189], [0.506, 5.749, 18.182], [0.524, 0.425, 18.158], [-1.782, 4.433, 18.199]]}, "structure_relaxed_in_r2scan": {"lattice_angstrom": [[4.614, 2.664, 0.0], [-4.614, 7.991, 0.0], [-0.17, -4.4, 35.609]], "species": ["V", "V", "Pt", "Pt", "Pt", "Pt", "Pt", "Pt", "Si", "V", "V", "Pt", "Pt", "Pt", "Pt", "Pt", "Si", "Si", "Si", "Si", "Si", "Si", "C", "C", "C", "C", "C", "C", "Si", "Si", "Si", "Si", "Si", "Si", "C", "C", "C", "C", "C", "C", "Si", "Si", "Si", "Si", "Si", "Si", "C", "C", "C", "C", "C", "C", "Si", "Si", "Si", "Si", "Si", "Si", "C", "C", "C", "C", "C", "C", "Si", "Si", "Si", "Si", "Si", "Si", "C", "C", "C", "C", "C", "C", "Si", "Si", "Si", "Si", "Si", "Si", "C", "C", "C", "C", "C", "C", "Si", "Si", "Si", "Si", "Si", "Si", "C", "C", "C", "C", "C", "C", "Si", "Si", "Si", "Si", "Si", "Si", "C", "C", "C", "C", "C", "C", "Si", "Si", "Si", "Si", "Si", "Si", "Pt", "Pt", "Pt", "Pt", "Pt", "Pt", "Pt", "Pt", "Pt", "Pt", "V", "V", "Si", "V", "V", "Pt", "Pt", "Pt", "Pt", "Pt", "Pt", "V", "V", "Pt", "Pt", "Pt", "Pt", "Pt", "Pt"], "cartesian_positions_angstrom": [[-0.873, 4.87, -15.329], [1.456, 0.833, -15.185], [1.442, 3.526, -15.196], [1.478, 6.197, -15.141], [-0.832, 7.478, -15.113], [3.703, 2.169, -15.084], [-3.153, 6.217, -15.106], [-0.827, 2.172, -15.098], [-0.079, 3.478, -13.083], [-0.059, 8.83, -13.008], [2.376, 4.924, -12.884], [-0.019, 5.871, -12.776], [-2.528, 4.865, -12.729], [-0.111, 0.686, -12.699], [-2.202, 7.598, -12.691], [2.008, 2.38, -12.673], [3.05, 5.294, -10.446], [-3.016, 5.281, -10.431], [-1.603, 7.969, -10.423], [-0.003, 0.069, -10.409], [0.008, 5.367, -10.412], [1.585, 2.651, -10.376], [0.001, 8.876, -9.91], [0.003, 3.556, -9.833], [-1.536, 6.213, -9.736], [1.542, 6.207, -9.723], [-3.078, 8.883, -9.708], [3.083, 3.554, -9.693], [-0.002, 8.876, -7.924], [-0.0, 3.553, -7.906], [-1.538, 6.212, -7.866], [1.54, 6.209, -7.861], [-3.077, 8.88, -7.85], [3.079, 3.557, -7.843], [-0.002, 7.112, -7.255], [-3.086, 7.095, -7.255], [-1.527, 9.759, -7.246], [-1.532, 4.436, -7.245], [1.53, 4.435, -7.235], [0.003, 1.787, -7.235], [-1.53, 9.762, -5.354], [0.001, 1.782, -5.35], [-0.001, 7.109, -5.359], [-3.082, 7.098, -5.358], [1.533, 4.438, -5.35], [-1.534, 4.436, -5.355], [0.001, 8.878, -4.712], [1.539, 0.886, -4.72], [1.537, 6.217, -4.719], [-1.538, 6.216, -4.722], [3.076, 3.55, -4.718], [-0.001, 3.552, -4.709], [0.0, 8.879, -2.832], [1.538, 0.888, -2.832], [1.538, 6.215, -2.832], [-1.538, 6.215, -2.832], [3.076, 3.552, -2.832], [0.0, 3.552, -2.832], [-3.076, 5.327, -2.209], [-1.538, 7.991, -2.209], [-1.538, 2.664, -2.209], [0.0, 5.327, -2.209], [0.0, 0.0, -2.209], [1.538, 2.664, -2.209], [-3.076, 5.327, -0.315], [-1.538, 7.991, -0.315], [-1.538, 2.664, -0.315], [0.0, 5.327, -0.315], [0.0, 0.0, -0.315], [1.538, 2.664, -0.315], [0.0, 8.879, 0.315], [1.538, 0.888, 0.315], [1.538, 6.215, 0.315], [-1.538, 6.215, 0.315], [3.076, 3.552, 0.315], [0.0, 3.552, 0.315], [0.0, 8.879, 2.203], [1.538, 0.888, 2.203], [1.538, 6.215, 2.203], [-1.538, 6.215, 2.203], [3.076, 3.552, 2.203], [0.0, 3.552, 2.203], [-1.538, 9.767, 2.826], [0.0, 1.776, 2.826], [0.0, 7.103, 2.826], [-3.076, 7.103, 2.826], [1.538, 4.44, 2.826], [-1.538, 4.44, 2.826], [-1.54, 9.769, 4.72], [0.0, 1.774, 4.715], [0.002, 7.098, 4.721], [-3.076, 7.102, 4.721], [1.548, 4.444, 4.719], [-1.537, 4.439, 4.717], [-0.005, 8.875, 5.347], [1.535, 0.89, 5.355], [1.542, 6.218, 5.37], [-1.537, 6.211, 5.36], [3.082, 3.551, 5.368], [0.009, 3.555, 5.327], [0.017, 3.558, 7.192], [-0.012, 8.87, 7.227], [1.533, 0.886, 7.241], [-1.54, 6.209, 7.248], [3.089, 3.55, 7.268], [1.546, 6.22, 7.27], [-1.502, 2.679, 7.849], [1.539, 2.667, 7.863], [1.525, 7.999, 7.877], [-1.554, 7.984, 7.871], [0.007, 5.317, 7.866], [0.006, 10.637, 7.878], [-1.18, 2.848, 9.69], [1.341, 8.244, 9.748], [1.373, 2.784, 9.738], [-1.737, 7.901, 9.75], [-4.461, 7.695, 9.752], [0.027, 5.111, 9.742], [1.871, 4.612, 11.079], [-0.149, 6.978, 11.106], [2.921, 1.749, 11.135], [-1.773, 4.623, 11.21], [0.084, 1.472, 11.239], [-0.906, 3.066, 13.358], [-1.284, 8.183, 13.444], [1.325, 7.228, 13.448], [3.906, 2.863, 13.586], [1.359, 4.426, 13.671], [-0.892, 5.648, 13.649], [1.366, 1.836, 13.66], [-3.299, 6.951, 13.755], [-0.328, 9.712, 15.985], [2.053, 5.767, 15.814], [-0.296, 4.369, 15.842], [-2.59, 8.386, 15.803], [-0.284, 1.738, 15.831], [-2.601, 5.746, 15.849], [2.053, 3.066, 15.9], [-0.244, 7.064, 15.823], [-1.787, 7.063, 18.11], [0.503, 3.091, 18.183], [2.823, 4.435, 18.168], [0.497, 8.393, 18.178], [2.806, 1.746, 18.156], [0.504, 5.742, 18.144], [0.522, 0.423, 18.13], [-1.791, 4.436, 18.178]]}}], "notes_on_the_results": {"notes": ["in 1 of its 2 cells the two crystals have mixed, so the interface isn't abrupt: the barrier there is that of the mixed layer found, and not of the contact's own crystal and face, and the interface energy includes the heat of that reaction, as far as this thin cell and short search let it go", "the search could add or remove atoms at the chemical potentials given, as if from a reservoir, and the interface energy includes what that gained; had the two crystals been their only source, with pure elements left over, the same cells would give 1.26 J/m², or less if those elements reacted in turn"]}, "run_times": ["structure search with the learned potential PET-MAD, 3 runs (134 to 240 atoms): 825 to 2,101 s each on 16 vCPUs (AMD EPYC).", "r²SCAN relaxation in our DFT code, 2 runs (147 to 240 atoms): 212 to 613 s each on 16 vCPUs (AMD EPYC).", "r²SCAN single point in our DFT code (240 atoms): 3,896 s on 16 vCPUs (Intel Xeon).", "r²SCAN single point in our DFT code (147 atoms): 259 s on 16 vCPUs (AMD EPYC)."]}